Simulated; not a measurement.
{"formula": "Tl3Ce2MnS6", "space_group": "C2/m", "property": "relaxed structure and formation energy", "method": {"name": "r²SCAN+rVV10", "program": "our DFT code", "known_error": "On compounds with a large volume per atom in our tests, it missed measured formation enthalpies by 0.06 eV per atom and volumes by 1.7% on average. Its competing phases and elements may have used any of our builds. Put on one zero, their energies agreed within 0.13 meV per atom in nine of ten, but about one magnetic run in fifty ended in another state."}, "notes": ["A learned potential took the relaxation's first steps, and DFT finished it. No distortion of lower symmetry was looked for, except any that an order of spins or orbitals brings, so the crystal may be unstable against one.", "The values with spin–orbit coupling rest on a further run, with no atom moved and the spins started along c. All the others leave it out. In our tests on six compounds, our DFT code and VASP differed by 0.01 eV per atom on average in the coupling's effect on the formation energy.", "The hull is built from a list of measured and predicted phases of these elements, in the same method. Most of those were relaxed by a learned potential and then loosely by DFT, which in a few left the potential's cell as it was.", "In our tests the cohesive energies of 22 transition metals missed by 0.4 eV per atom on average, and a compound carries its elements' errors in proportion.", "Without spin–orbit coupling, which lowers free atoms of Tl, Pb, Bi and Po, the cohesive energy is too high.", "The states at the Fermi level are averaged over about 0.1 eV.", "A label such as Tl1 counts that element's sites, in the structure's order.", "Our list of phases has no other structure of this formula, so none was compared.", "r²SCAN leaves the 4f electron of trivalent Ce at the Fermi level, which can make an insulator a metal. A partly filled 4f shell has several states in r²SCAN, and a calculation can end in one that is up to 0.1 eV per atom above the lowest.", "Without a U, r²SCAN+rVV10 can turn an insulating sulfide or selenide with moments into a metal, as r²SCAN did GaV₄S₈ in our tests, though most such metals had no gap in HSE06 either.", "r²SCAN+rVV10 can give a metal moments that are too large, or that the real one lacks, and can choose the wrong order.", "The moment on Ce is the spin alone, without the orbital moment, which opposes the spin and is usually larger."], "caution": "Some of these results are doubtful; see the notes after them.", "structure": {"cell": {"a": 6.922, "b": 11.965, "c": 7.784, "beta": 107.28}, "sites": [["Tl", "2a", 0, 0, 0], ["Tl", "4g", 0, 0.3318, 0], ["Ce", "4h", 0, 0.1666, 0.5], ["Mn", "2d", 0, 0.5, 0.5], ["S", "4i", 0.2455, 0, 0.7017], ["S", "8j", 0.2259, 0.3402, 0.6976]], "relaxed_in": "r²SCAN+rVV10", "before_relaxation": {"source": "a calculated one from the Alexandria database", "space_group": "C2/m", "cell": {"a": 6.98, "b": 12.062, "c": 7.834, "beta": 107.3}, "sites": [["Tl", "2a", 0, 0, 0], ["Tl", "4g", 0, 0.3322, 0], ["Ce", "4h", 0, 0.1666, 0.5], ["Mn", "2d", 0, 0.5, 0.5], ["S", "4i", 0.2456, 0, 0.6982], ["S", "8j", 0.2241, 0.3409, 0.6944]]}}, "values": {"formation_energy_eV_per_atom": -1.352, "energy_above_hull_meV_per_atom": 38, "cohesive_energy_eV_per_atom": 4.49, "band_gap_eV": 0.0, "states_at_fermi_level_per_eV_per_atom": 0.93, "unenhanced_sommerfeld_coefficient_mJ_per_K2_per_mol_of_atoms": 2.19, "density_g_per_cm3": 6.15, "volume_Å3_per_atom": 25.65, "magnetic_order": "antiferromagnetic", "kind_of_order_is_decided_in_this_method": false, "net_moment_μB_per_formula_unit": 0.0, "formation_energy_with_spin_orbit_eV_per_atom": -1.316, "band_gap_with_spin_orbit_eV": 0.0, "states_at_fermi_level_with_spin_orbit_per_eV_per_atom": 0.93, "dimensions_of_bonding": 3, "is_polar": false, "nearest_neighbours_Å": {"Mn–S": 2.65, "Ce–S": 2.77, "Tl–S": 3.18}, "neighbours": {"Tl1": "6 S (4 at 3.18 and 2 at 3.26 Å) [TlS₆ octahedron, angles 74 to 106°]", "Tl2": "6 S (2 at 3.18, 2 at 3.19 and 2 at 3.27 Å) [TlS₆ octahedron, angles 74 to 104°]", "Ce": "6 S (2 at 2.77 and 4 at 2.78 Å) [CeS₆ octahedron, angles 83 to 95°]", "Mn": "6 S (4 at 2.65 and 2 at 2.69 Å) [MnS₆ octahedron]", "S1": "1 Mn at 2.69 Å, 2 Ce at 2.78 Å and 3 Tl (2 at 3.18 and 1 at 3.26 Å)", "S2": "1 Mn at 2.65 Å, 2 Ce at 2.77 and 2.78 Å and 3 Tl (1 at 3.18, 1 at 3.19 and 1 at 3.27 Å)"}, "shortest_distances_of_other_pairs_Å": {"Tl–Tl": 3.97, "Ce–Ce": 3.99, "Ce–Mn": 3.99}, "lowest_mixture_of_other_formulas": [{"formula": "Tl4CeS4", "space_group": "C2/m", "share_of_atoms": 0.429, "formation_energy_eV_per_atom": -1.008, "structure_is_from": "Alexandria"}, {"formula": "Ce3S5", "space_group": "Pnma", "share_of_atoms": 0.286, "formation_energy_eV_per_atom": -2.321, "structure_is_by_analogy": true}, {"formula": "Tl2Mn3S4", "space_group": "Ibam", "share_of_atoms": 0.214, "formation_energy_eV_per_atom": -0.883, "structure_is_from": "our own calculations"}, {"formula": "TlCeMnS3", "space_group": "Pnma", "share_of_atoms": 0.071, "formation_energy_eV_per_atom": -1.488, "structure_is_from": "OQMD"}], "energy_above_that_mixture_meV_per_atom": 38}, "notes_on_the_results": {"notes": ["Through its 6 S, each Tl shares edges with 6 Tl, 4 Ce and 2 Mn, and corners with 4 Ce and 2 Mn. Through its 6 S, Ce shares edges with 6 Tl, 3 Ce and 3 Mn, and corners with 6 Tl. Through its 6 S, Mn shares edges with 6 Tl and 6 Ce, and corners with 6 Tl.", "The formation energy is relative to hcp Tl, fcc Ce, antiferromagnetic δ-Mn (lower in r²SCAN+rVV10 than its usual form) and orthorhombic S₈.", "The magnetic order is undecided, since the lowest states are too close to rank with confidence.", "Any gap is under 0.05 eV. Its Fermi level lies less than 0.1 eV above a gap of about 0.5 eV, with 2 electrons between them for every 24 atoms, and less than 0.1 eV below a gap of about 0.6 eV, with 2 holes between them for every 24 atoms."]}, "run_times": {"relaxation_and_ground_state": ["The learned potential PET-OMat, first guess at the structure, which DFT may not use (12 atoms): 12 s on 4 vCPUs (AMD EPYC).", "Our DFT code, r²SCAN+rVV10 single point (12 atoms, 32 k-points, spin-polarised): 26 s on 4 vCPUs (Intel Xeon).", "Our DFT code, r²SCAN+rVV10 single point, 10 runs (spin-polarised, light settings): from 10 s (24 atoms, 80 k-points) to 56 s (24 atoms, 90 k-points) on 16 vCPUs, summing to 4.5 min.", "Our DFT code, r²SCAN+rVV10 relaxation, 3 runs (spin-polarised): from 17 s (12 atoms, 294 k-points, 2 steps) to 1.7 min (24 atoms, 180 k-points, 4 steps) on 16 vCPUs, summing to 2.9 min.", "Our DFT code, r²SCAN+rVV10 single point, 3 runs (24 atoms, 80 k-points, spin-polarised, light settings): 24 to 75 s each on 16 vCPUs, summing to 2.1 min.", "Our DFT code, r²SCAN+rVV10 single point (24 atoms, 147 k-points, spin-polarised): 3.7 min on 32 vCPUs (Intel Xeon).", "Our DFT code, r²SCAN+rVV10 relaxation, 2 runs (spin-polarised): 11 min (24 atoms, 180 k-points, 5 steps) and 14 min (12 atoms, 360 k-points, 4 steps) on 16 vCPUs (Intel Xeon).", "Our DFT code, r²SCAN+rVV10 relaxation (24 atoms, 147 k-points, spin-polarised, 5 steps): 14 min on 32 vCPUs (Intel Xeon).", "Our DFT code, r²SCAN+rVV10 single point with band energies (24 atoms, 180 k-points, bands at 250 k-points, spin-polarised): 6.3 min on 16 vCPUs (Intel Xeon).", "Our DFT code, r²SCAN+rVV10 single point with density of states (24 atoms, 36 k-points, 288-point k-mesh for the density of states, spin-polarised): 2.4 min on 16 vCPUs (AMD EPYC).", "Our DFT code, r²SCAN+rVV10+SOC single point with density of states (24 atoms, 36 k-points, 288-point k-mesh for the density of states): 53 min on 16 vCPUs (Intel Xeon).", "Together these used 35 vCPU-hours."]}}